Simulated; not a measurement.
{"formula": "LiMnV(PO4)2F2", "space_group": "P1", "property": "refractive index and optical absorption", "method": {"name": "r²SCAN+U by independent particles, moved to HSE06's gap, without excitons, local fields, phonons or spin–orbit coupling", "program": "dft", "known_error": "We have no test on magnets, and in our tests on 54 other crystals with direct gaps over 1.2 eV, it missed the refractive index measured below the gap by 3% on average."}, "notes": ["The onsets share the error of HSE06's gap. In our tests on 44 magnetic insulators of 3d metals, HSE06 missed the measured gap, mostly an edge of absorption, by 0.7 eV on average, and was usually too wide.", "The remaining notes are on the crystal's structure and ground state.", "In our tests on oxides, the gap in r²SCAN with a U missed measured ones by 0.5 eV on average, and was about as often too wide as too narrow.", "r²SCAN+U can choose the wrong magnetic order, or give one to a crystal that really has none."], "caution": "Some of these results are doubtful; see the notes after them.", "values": {"refractive_index_at_long_wavelengths": 1.82, "electronic_permittivity": 3.3, "refractive_index_at_589_nm": 1.87, "refractive_index_at_589_nm_by_polarisation": {"at 54° from c": 1.73, "at 29° from b": 1.85, "at 36° from c": 2.02}, "birefringence_at_long_wavelengths": 0.238, "birefringence_at_589_nm": 0.29, "abbe_number": 19, "onset_of_direct_absorption_at_1_per_μm_eV": 3.22, "onset_above_band_gap_eV": 0.15, "onset_of_direct_absorption_at_10_per_μm_eV": 4.17, "direct_absorption_at_589_nm_per_μm": 0, "efficiency_of_an_ideal_solar_cell_0.5_μm_thick_by_direct_absorption_percent": 2.1}, "structure": {"cell": {"a": 5.093, "b": 5.187, "c": 7.252, "alpha": 109.2, "beta": 104.51, "gamma": 96.75}, "sites": [["Li", "1a", 0, 0, 0], ["Mn", "1a", 0.587, 0.9414, 0.3377], ["V", "1a", 0.0796, 0.4384, 0.8272], ["P", "1a", 0.5218, 0.5649, 0.593], ["P", "1a", 0.6343, 0.3203, 0.0752], ["O", "1a", 0.3187, 0.2382, 0.9662], ["O", "1a", 0.354, 0.5759, 0.7476], ["O", "1a", 0.4437, 0.2708, 0.4314], ["O", "1a", 0.4438, 0.7825, 0.5037], ["O", "1a", 0.7255, 0.1011, 0.1641], ["O", "1a", 0.7271, 0.6173, 0.2328], ["O", "1a", 0.7964, 0.2895, 0.9162], ["O", "1a", 0.8303, 0.6526, 0.7266], ["F", "1a", 0.1955, 0.7549, 0.0812], ["F", "1a", 0.9611, 0.1323, 0.5845]], "relaxed_in": "r²SCAN+U (U = 1.7 eV on Mn and 1 eV on V)", "starting_structure": "a calculated one from the Materials Project"}, "ground_state": {"method": "r²SCAN+U", "program": "dft", "energy_above_hull_meV_per_atom": 3, "magnetic_order": "antiferromagnetic", "kind_of_order_is_decided_in_this_method": false}, "notes_on_the_results": {"notes": ["Every transition is moved up by 1.74 eV, which makes the least direct gap 3.11 eV, as in HSE06. The band gap in HSE06 is 3.07 eV, and without phonons nothing is absorbed between the two.", "The transition across r²SCAN+U's least direct gap is forbidden or nearly so: its Kane energy 2|p|²/m is under 0.01 eV. No transition at that point up to 3.0 eV higher has a mean Kane energy of 1 eV.", "Some polarisation reaches 1 per μm at 3.14 eV, and at 4.13 eV all of them do, a spread of 1.00 eV. The first polarisation lies at 34° from c and the last at 54° from c, 87° apart. In between, the strongest absorption falls back to 0.08 per μm, at 3.52 eV.", "Up to 10 eV, the mean ε₂, smoothed by 0.1 eV, has peaks of 2.6 at 4.7 eV and 2.6 at 7.1 eV.", "Sunlight (AM1.5G) offers 1.5 mA/cm² above the band gap of 3.07 eV, of which a film 500 nm thick on a mirror, with no reflection at its front, absorbs 0.8. With only the radiative loss of a perfect absorber with that gap, a film's efficiency would be 2.1%. That is as uncertain as the absorption near the edge.", "The shift exceeds the gap that it corrects, so the strength of the absorption near the edge is uncertain. Where that absorption is strong, the index is uncertain too, even at long wavelengths. In a magnet one shift for all transitions is crude, and those within an ion's own shell, which colour many such crystals, are missing.", "The remaining notes are on the crystal's structure and ground state.", "The magnetic order is undecided, since the lowest states are too close to rank with confidence.", "The gap depends on the order: in r²SCAN+U and on the same k-points, another state, with a net moment of 5.0 μB per formula unit, has a gap that is 0.24 eV narrower."]}, "run_times": {"this_property": ["HSE06 single point with band energies (30 atoms, 24 k-points, bands at 5 k-points, spin-polarised): 2.5 min on 16 vCPUs (Intel Xeon).", "r²SCAN+U single point with independent-particle optics (30 atoms, 140 k-points, 202 bands, k·p interpolation between the k-points, spin-polarised): 9.4 min on 16 vCPUs (Intel Xeon).", "r²SCAN+U single point with independent-particle optics (30 atoms, 140 k-points, 1 k-point for the optics, 58 empty bands, spin-polarised): 2.0 min on 16 vCPUs (Intel Xeon).", "Together these used 3.7 vCPU-hours."]}}